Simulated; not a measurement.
{"formula": "MgTiIrAl", "space_group": "F-43m", "property": "second-order optical susceptibility", "method": {"name": "r²SCAN perturbation theory to third order, for the electrons at low frequency with the ions held", "program": "The DFT code, with our own scripts for the figures over directions", "known_error": "In our tests on CdTe, ZnGeP₂, GaAs and ZnO, whose gaps in r²SCAN are under 1.5 eV, the largest entries were 1.2, 1.2, 1.35 and 3.2 times those measured with infrared light (ZnO's by Zu et al., arXiv:2304.14532), and a smaller entry was far rougher."}, "notes": ["The response has local fields but no excitons, and keeps r²SCAN's own gap, which is about 1.1 eV on its k-mesh, though a mesh can miss the band edges.", "d is half of χ⁽²⁾, in Voigt's notation with x, y and z along a, b and c. Symmetry, and Kleinman's at low frequency, gives the entries that aren't listed, and all change sign in the inverted crystal.", "A powder's d is Kurtz and Perry's root mean square over orientations, which ignores phase matching. The largest d is a size, without its sign.", "A direction in square brackets is a lattice vector's.", "The values leave out spin–orbit coupling.", "The remaining notes are on the crystal's structure and ground state.", "In an intermetallic compound, boride, carbide or silicide of a transition metal, the gap in r²SCAN can be too wide as well as too narrow."], "values": {"powder_d_pm_per_V": 40.4, "largest_d_with_pump_and_harmonic_polarised_alike_pm_per_V": 55.1, "light_polarised_for_that_d": "along [111]", "d_pm_per_V": {"d14": 47.8}, "refractive_index": 4.354, "miller_ratio_pm_per_V": 0.007}, "structure": {"cell": {"a": 6.215}, "sites": [["Mg", "4a", 0, 0, 0], ["Ti", "4c", 0.25, 0.25, 0.25], ["Ir", "4b", 0.5, 0.5, 0.5], ["Al", "4d", 0.75, 0.75, 0.75]], "relaxed_in": "r²SCAN", "starting_structure": "a calculated one from the Open Quantum Materials Database"}, "ground_state": {"method": "r²SCAN", "program": "dft", "energy_above_hull_meV_per_atom": 7, "magnetic_order": "none"}, "notes_on_the_results": {"notes": ["Miller's ratio is the powder's d over the cube of the mean linear susceptibility. The run bounds its own numerical error at 0.01 pm/V in an entry of d."]}, "run_times": {"this_property": ["r²SCAN DFPT Raman tensors and χ⁽²⁾ with their ground state (4 atoms, 6×6×6 k-mesh, further k-points of its own for the field's response): 16 s on 16 vCPUs (AMD EPYC)."]}}